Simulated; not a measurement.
{"formula": "Sc2RuIn3", "space_group": "P6_3/mmc", "property": "Bader charges", "method": {"name": "r²SCAN, with Bader's analysis of the density", "program": "our DFT code", "known_error": "In our tests on over 100 crystals, our DFT code's and VASP's mean charges of an element differed by 0.01 e in the median, and by about 0.3 e at most, in perchlorates, where our DFT code's match a calculation with all the electrons."}, "notes": ["A Bader charge is not an oxidation state: in a salt it's usually smaller, and in an alloy it also counts how the atoms share the space.", "Our own script averages the atoms' charges, and gives any maximum of the density on a bond between two like atoms of a non-metal or metalloid to those atoms.", "Electrons between the atoms, as in an electride, count as an atom's unless the density has a maximum there."], "caution": "The crystal's structure or ground state is in some doubt; see the notes after the results.", "values": {"mean_charges_e": {"Sc": 1.42, "Ru": -1.36, "In": -0.5}, "mean_basin_volumes_Å3": {"Sc": 13.9, "Ru": 25.5, "In": 23.6}}, "structure": {"cell": {"a": 5.681, "c": 8.868}, "sites": [["Sc", "4f", "1/3", "2/3", 0.0523], ["Ru", "2a", 0, 0, 0], ["In", "6h", 0.833, 0.666, 0.25]], "relaxed_in": "r²SCAN", "starting_structure": "a calculated one from the Alexandria database"}, "ground_state": {"method": "r²SCAN", "program": "our DFT code", "energy_above_hull_meV_per_atom": 131, "magnetic_order": "ferromagnetic", "kind_of_order_is_decided_in_this_method": false}, "notes_on_the_results": {"notes": ["The remaining notes are on the crystal's structure and ground state.", "The magnetic order is undecided, since the lowest states are too close to rank with confidence. DFT often gives a metal weak moments that the real one lacks, so this one's may not be real."]}, "run_times": {"this_property": ["Our DFT code, r²SCAN single point with Bader charges (12 atoms, 600 k-points, spin-polarised): 54 s on 16 vCPUs (Intel Xeon)."]}}